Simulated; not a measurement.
{"formula": "CaCr3(P2O7)2", "space_group": "P2_1/c", "property": "electric field gradients and quadrupole couplings", "method": {"name": "r²SCAN+U (U = 1 eV on Cr)", "program": "dft", "known_error": "In our tests on 74 crystals, none a known magnet or with a U, 83 quadrupole couplings lay typically 10% from the measured ones, but small ones can be far off, and in four salts with nearly degenerate d orbitals Fe's Mössbauer splittings were mostly 1.6 to 3 times too large."}, "notes": ["The gradients are for atoms at rest. Vzz is the tensor's principal value of largest size. A coupling is the size of eQVzz/h, for the isotope's tabulated quadrupole moment Q (Stone, IAEA, INDC(NDS)-0833, 2021). A site's number counts its element's sites in the structure's order.", "The gradients are those of the magnetic state, whose order, uneven filling of the orbitals or slight distortion can give a site a gradient or an asymmetry that the structure's symmetry forbids. Where it makes a site's atoms differ, the largest is given. An NQR line leaves out the hyperfine field of that order, which would split it.", "The remaining notes are on the crystal's structure and ground state.", "In our tests on oxides, the gap in r²SCAN with a U missed measured ones by 0.5 eV on average, and was about as often too wide as too narrow.", "r²SCAN+U can choose the wrong magnetic order, or give one to a crystal that really has none."], "caution": "The crystal's structure or ground state is in some doubt; see the notes after the results.", "values": {"sites": {"Ca": {"Vzz_1e21_V_per_m2": -4.91, "asymmetry": 0.33, "isotope": "43Ca", "quadrupole_coupling_size_MHz": 4.84, "highest_NQR_line_MHz": 1.03}, "Cr1": {"Vzz_1e21_V_per_m2": -7.3, "asymmetry": 0.16, "isotope": "53Cr", "quadrupole_coupling_size_MHz": 26.5, "highest_NQR_line_MHz": 13.3}, "Cr2": {"Vzz_1e21_V_per_m2": -5.74, "asymmetry": 0.05, "isotope": "53Cr", "quadrupole_coupling_size_MHz": 20.8, "highest_NQR_line_MHz": 10.4}, "P1": {"Vzz_1e21_V_per_m2": 6.57, "asymmetry": 0.21}, "P2": {"Vzz_1e21_V_per_m2": 5.36, "asymmetry": 0.08}, "O1": {"Vzz_1e21_V_per_m2": 8.62, "asymmetry": 0.22, "Vzz_axis": "towards a neighbouring P", "isotope": "17O", "quadrupole_coupling_size_MHz": 5.34, "highest_NQR_line_MHz": 1.58}, "O2": {"Vzz_1e21_V_per_m2": 8.79, "asymmetry": 0.67, "Vzz_axis": "towards a neighbouring P", "isotope": "17O", "quadrupole_coupling_size_MHz": 5.44, "highest_NQR_line_MHz": 1.52}, "O3": {"Vzz_1e21_V_per_m2": 13.7, "asymmetry": 0.38, "Vzz_axis": "at 21° to its shortest bond (to P)", "isotope": "17O", "quadrupole_coupling_size_MHz": 8.45, "highest_NQR_line_MHz": 2.47}, "O4": {"Vzz_1e21_V_per_m2": 8.2, "asymmetry": 0.14, "Vzz_axis": "towards a neighbouring P", "isotope": "17O", "quadrupole_coupling_size_MHz": 5.08, "highest_NQR_line_MHz": 1.52}, "O5": {"Vzz_1e21_V_per_m2": 9.03, "asymmetry": 0.59, "Vzz_axis": "towards a neighbouring P", "isotope": "17O", "quadrupole_coupling_size_MHz": 5.59, "highest_NQR_line_MHz": 1.58}, "O6": {"Vzz_1e21_V_per_m2": 8.91, "asymmetry": 0.66, "Vzz_axis": "towards a neighbouring P", "isotope": "17O", "quadrupole_coupling_size_MHz": 5.52, "highest_NQR_line_MHz": 1.54}, "O7": {"Vzz_1e21_V_per_m2": 10.0, "asymmetry": 0.66, "Vzz_axis": "towards a neighbouring P", "isotope": "17O", "quadrupole_coupling_size_MHz": 6.21, "highest_NQR_line_MHz": 1.74}}}, "structure": {"cell": {"a": 7.407, "b": 7.716, "c": 9.605, "beta": 109.6}, "sites": [["Ca", "2a", 0, 0, 0], ["Cr", "2b", 0.5, 0, 0], ["Cr", "4e", 0.3167, 0.1349, 0.483], ["P", "4e", 0.0885, 0.0545, 0.697], ["P", "4e", 0.3829, 0.7116, 0.1945], ["O", "4e", 0.12, 0.5146, 0.8315], ["O", "4e", 0.1307, 0.1913, 0.5975], ["O", "4e", 0.1766, 0.6263, 0.1639], ["O", "4e", 0.1875, 0.0932, 0.8608], ["O", "4e", 0.3363, 0.6143, 0.616], ["O", "4e", 0.494, 0.5957, 0.1256], ["O", "4e", 0.4727, 0.7169, 0.3638]], "relaxed_in": "r²SCAN+U (U = 1 eV on Cr)", "starting_structure": "a calculated one from the Materials Project"}, "ground_state": {"method": "r²SCAN+U", "program": "dft", "energy_above_hull_meV_per_atom": 59, "magnetic_order": "antiferromagnetic"}, "notes_on_the_results": {"notes": ["By Löwdin's projections, O3's p orbital along the axis of Vzz holds 1.48 electrons, and the two across it 1.81 each on average; O5's p orbital along the axis of Vzz holds 1.56 electrons, and the two across it 1.78 each on average; O7's p orbital along the axis of Vzz holds 1.56 electrons, and the two across it 1.79 each on average. These counts move charge from anions to cations, so they compare only between sites with like neighbours, and to about 0.03 electron. In our tests such counts followed large changes of a gradient, but not always those of about 10%.", "The remaining notes are on the crystal's structure and ground state.", "The electrons with a U may settle in several states, and this is the lowest that a search found in this cell."]}, "run_times": {"this_property": ["r²SCAN+U single point with electric field gradients (88 atoms, 40 k-points, spin-polarised): 6.0 min on 16 vCPUs (AMD EPYC).", "r²SCAN+U single point (88 atoms, 40 k-points, spin-polarised): 8.6 min on 16 vCPUs (AMD EPYC).", "Together these used 3.9 vCPU-hours."]}}